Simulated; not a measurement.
{"formula": "La6CoIr2Pt", "space_group": "R3", "property": "Mössbauer parameters", "of": {"nucleus": "193Ir"}, "method": {"name": "r²SCAN", "program": "dft", "known_error": "These runs use's own PAW data, which differ from the ground state's."}, "notes": ["Spin–orbit coupling is left out, which can move the gradients at and beside Ir and Pt. In our tests it moved some heavy elements' by next to nothing, and Bi's in Bi₂Se₃ by over half.", "The remaining notes are on the crystal's structure and ground state.", "r²SCAN puts the magnetic metals Cr, Fe and Co too low in energy beside many of their compounds, so one that has been made can seem unstable, most of all where that element is among its competing phases."], "structure": {"cell": {"a": 7.2, "c": 19.799}, "sites": [["La", "9b", 0.0054, 0.66, 0], ["La", "9b", 0.0109, 0.3395, 0.1628], ["Co", "3a", 0, 0, 0.4095], ["Ir", "3a", 0, 0, 0.2474], ["Ir", "3a", 0, 0, 0.7516], ["Pt", "3a", 0, 0, 0.9139]], "relaxed_in": "r²SCAN", "starting_structure": "a calculated one from the Alexandria database"}, "values": {"sites": {"Ir1": {"isomer_shift_mm_per_s": 3.44, "quadrupole_splitting_mm_per_s": -1.68, "Vzz_1e21_V_per_m2": -10.9, "asymmetry": 0, "Vzz_axis": "along c (towards a neighbouring Co)"}, "Ir2": {"isomer_shift_mm_per_s": 3.46, "quadrupole_splitting_mm_per_s": -1.79, "Vzz_1e21_V_per_m2": -11.6, "asymmetry": 0, "Vzz_axis": "along c (towards a neighbouring Pt)"}}, "mean_isomer_shift_mm_per_s": 3.45}, "ground_state": {"method": "r²SCAN", "program": "dft", "energy_above_hull_meV_per_atom": 93, "magnetic_order": "none"}, "notes_on_the_results": {"notes": ["The parameters are for atoms at rest. Velocities are for the γ ray of 73 keV. The splitting has the sign of eQVzz, for the ground level's tabulated quadrupole moment Q of +751 mb (Stone, IAEA, INDC(NDS)-0833, 2021). A site's number counts its element's sites in the structure's order.", "By Löwdin's projections in the DFT code, Ir1's d orbitals hold 8.13 electrons, and dxy + dx²−y² − (dxz + dyz)/2 − dz² is +0.06, with z along the axis of Vzz; Ir2's d orbitals hold 8.14 electrons, and dxy + dx²−y² − (dxz + dyz)/2 − dz² is +0.02, with z along the axis of Vzz. These counts move charge from anions to cations, so they compare only between sites with like neighbours, and to about 0.03 electron. A positive imbalance makes Vzz more positive, but uneven p orbitals, which aren't counted, often outweigh it.", "The isomer shift is against Ir metal, from the density at the nucleus by a straight line that is fitted to the measured shifts of 7 sites. So few sites make the known error itself unsure, and five of them are complex ions, which we calculated in salts of our own choice."]}, "run_times": {"this_property": ["r²SCAN single point with electric field gradients (10 atoms, 12×12×12 k-mesh): 2.8 min on 16 vCPUs (Intel Xeon).", "r²SCAN single point with electric field gradients on a coarser k-mesh as a check (10 atoms, 9×9×9 k-mesh): 4.9 min on 4 vCPUs (Intel Xeon).", "r²SCAN single point (10 atoms, 7×7×7 k-mesh): 25 s on 16 vCPUs (AMD EPYC).", "Together these used 71 vCPU-minutes."]}}